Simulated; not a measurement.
{"formula": "KLiInCl3", "space_group": "P2_1/m", "property": "effective masses", "method": {"name": "r²SCAN+rVV10 without spin–orbit coupling or phonons, as the bare bands' conductivity masses, averaged over each edge's carriers at 300 K", "program": "The DFT code and BoltzTraP2 26.3.1", "known_error": "We have no test on bands as narrow as its holes', whose masses depend strongly on the functional, and whose real carriers often hop as small polarons, while in our tests the electrons' masses of 12 semiconductors were 8% off HSE06's."}, "notes": ["A carrier's mass is the harmonic mean over directions.", "The distance to the next band is the least at one k-point, among the states within 0.1 eV of the edge.", "Spin–orbit coupling on its heavy atoms can change the masses markedly.", "Coordinates of k are in the reciprocal axes of the conventional cell.", "The remaining notes are on the crystal's structure and ground state.", "The gap of a halide in r²SCAN+rVV10 is typically 25 to 35% too narrow, by our tests."], "values": {"electron_mass_mₑ": 1.4, "electron_masses_by_direction_mₑ": {"along b": 0.52, "along a": 4.8, "along c": 18}, "electron_density_of_states_mass_mₑ": 4.4, "effective_density_of_conduction_states_at_300_K_per_cm3": 2.3e+20, "conduction_bottom_at": "zone-boundary point k = (0.5, 0.5, 0)", "distance_to_the_next_conduction_band_eV": 0.0, "hole_mass_mₑ": 6.1, "hole_masses_by_direction_mₑ": {"along b": 4.0, "at 14° from a": 5.1, "at 14° from the normal to the ab plane": 24}, "hole_density_of_states_mass_mₑ": 9.6, "effective_density_of_valence_states_at_300_K_per_cm3": 7.4e+20, "valence_top_at": "near k = (0, 0.23, 0)", "distance_to_the_next_valence_band_eV": 0.19}, "structure": {"cell": {"a": 9.14, "b": 4.032, "c": 9.222, "beta": 89.81}, "sites": [["K", "2e", 0.1751, 0.25, 0.131], ["Li", "2e", 0.5812, 0.25, 0.1049], ["In", "2e", 0.2052, 0.25, 0.5967], ["Cl", "2e", 0.5459, 0.25, 0.8453], ["Cl", "2e", 0.8326, 0.25, 0.132], ["Cl", "2e", 0.9054, 0.25, 0.6308]], "relaxed_in": "r²SCAN+rVV10", "starting_structure": "a calculated one from the Alexandria database"}, "ground_state": {"method": "r²SCAN+rVV10", "program": "dft", "energy_above_hull_meV_per_atom": 66, "magnetic_order": "none"}, "notes_on_the_results": {"notes": ["Two bands meet at the conduction bottom, to within 5 meV."]}, "run_times": {"this_property": ["r²SCAN+rVV10 single point with band energies, 6 runs (12 atoms, 36 k-points): from 9 s (bands at 54 k-points) to 26 s (bands at 320 k-points) on 16 vCPUs, summing to 95 s.", "r²SCAN+rVV10 single point with band energies (12 atoms, 36 k-points, bands at 2 k-points): 10 s on 4 vCPUs (Intel Xeon).", "BoltzTraP2, band interpolation and Boltzmann transport (12 atoms, 4 bands, 608 irreducible k-points): 22 s on 4 vCPUs (Intel Xeon).", "Together these used 27 vCPU-minutes."]}}